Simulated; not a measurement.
{"formula": "NbRuZn4", "space_group": "F-43m", "property": "optical response and colour of a metal", "method": {"name": "r²SCAN", "program": "dft", "known_error": "In our tests on 21 metals, its reflectance near 633 nm missed the measured one by 4 percentage points in the median, but by 19 to 28 in copper, TiN and AuAl₂, and in an earlier test by 38 in VN."}, "notes": ["The spectrum is that of independent particles, without local fields or spin–orbit coupling. The free electrons' damping isn't calculated, but taken as 0.1 eV. The transitions between bands are smeared by 0.1 eV, and their lifetimes, which would smooth peaks and dips, are left out.", "A reflectance is a flat surface's at normal incidence, and the colour is that of its mirror reflection in daylight. They and ε are means over polarisations. The film is free-standing and has that mean ε, and the sunlight is AM1.5G. The sphere is far smaller than the wavelength, and a value for a range is a mean over photon energy.", "The lowest plasmon is taken as the first energy at which ε₁ rises through zero with an ε₂ under 2, or under 5 if that zero is sharp. The strongest peak of energy loss can lie far higher. Over 8 eV ε₁ often grazes zero, so the plasmon can be many eV wide, and another zero could have counted. Its energy hasn't been tested against measurement."], "structure": {"cell": {"a": 6.916}, "sites": [["Nb", "4a", 0, 0, 0], ["Ru", "4c", 0.25, 0.25, 0.25], ["Zn", "16e", 0.6249, 0.6249, 0.6249]], "relaxed_in": "r²SCAN", "starting_structure": "a calculated one from the Alexandria database"}, "values": {"unscreened_plasma_energy_of_free_electrons_eV": 2.83, "lowest_plasmon_eV": 17.19, "interband_onset_eV": null, "reflectance_percent": {"450 nm": 56, "550 nm": 59, "633 nm": 59, "650 nm": 59}, "permittivity_at_633_nm": {"ε1": 9.0, "ε2": 35}, "interband_ε2": {"0.5 eV": 46, "0.75 eV": 25, "1 eV": 31, "1.25 eV": 18, "1.5 eV": 22, "2 eV": 34, "3 eV": 27, "5 eV": 6.4}, "colour_CIELAB": {"L*": 81, "a*": 0, "b*": 2, "C*": 2}, "sunlight_absorbed_by_an_opaque_piece_percent": 44, "daylight_through_a_10_nm_film_percent": 14, "absorption_of_a_small_sphere_in_water_um2_per_um3": {"400 to 700 nm": 9.2, "700 to 1350 nm": 3.3}, "mean_interband_ε2_from_800_to_2500_nm": 26}, "ground_state": {"method": "r²SCAN", "program": "dft", "energy_above_hull_meV_per_atom": 72, "magnetic_order": "none"}, "notes_on_the_results": {"notes": ["The mean ε₁ first rises through zero at 0.65 eV, but with an ε₂ of 29 that is too damped to count as a plasmon. The lowest zero that is sharp, or has little loss, is the plasmon at 17.19 eV.", "Up to 8 eV, the mean ε₂ of the transitions between bands has local peaks of 36 at 1.8 eV and 12 at 6.4 eV. It is already over 1 at 0.3 eV, the lowest energy that is looked at, so no onset is given. A clear window, in which it stays under 1 just above the plasmon, is looked for only where the plasmon lies under 5 eV.", "Between 0.5 and 5 eV, a small sphere of it in water absorbs with its most prominent peak at 4.42 eV, where its cross-section for each volume is 62 μm² per μm³ and ε is −1.6 + 7.1i. By 5 eV that cross-section has risen further, to 78. The sphere's plasmon needs ε₁ near −3.5 and a small ε₂."]}, "run_times": {"this_property": ["r²SCAN single point with independent-particle optics (6 atoms, 9×9×9 k-mesh, 77 bands, k·p interpolation between the k-points): 26 s on 4 vCPUs (Intel Xeon)."]}}